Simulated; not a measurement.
{"formula": "TmTe", "space_group": "Fm-3m", "property": "the electronic and static permittivities, Born charges and optical vibrations at Γ", "method": {"name": "the dielectric response, starting from the crystal as relaxed in PBE+U (U = 5 eV on Tm)", "program": "our DFT code", "run_in": "PBE+U", "as_run": ["Our DFT code calculated the response to a field and the vibrations at Γ by perturbation theory in PBE+U, for the relaxed crystal, in its magnetic order. The k-mesh may be coarse for the vibrations. It wasn't refined further, since a small error in their forces would change the static permittivity by under 4%."], "by_quantity": ["birefringence: PBE+U, of the electrons alone, at long wavelengths; in size", "refractive index: PBE+U, of the electrons alone, at long wavelengths"], "in_general": "Perturbation theory gives the electronic permittivity and, except in most magnets, the Born charges. Where it can't take the ground state's functional, another stands in. Harmonic vibrations give the ions' part. Against measurements, r²SCAN's electronic permittivity was typically 5% off (HSE06's 2%), at worst 31% high or 66% low, and the top frequency 3%. Across 120 crystals, r²SCAN's static permittivity was typically 4% off below 20, and 21% above. Our DFT code gives the electrons' response and force constants. A repeat uses VASP. Our own scripts take slopes where runs give only forces or Berry phases, impose symmetry and sum rules, find the modes, and apply Gonze and Lee's formulas.", "caveats": ["In our tests r²SCAN's ε∞ was 7% above measurement in GaAs, but 29% in Cu₂O, whose band edge has d states.", "Its ground states have the 4f electrons of Tm in the valence, without multiplets, so a moment is a spin moment alone. The real Tm²⁺ ion also has a larger orbital moment."]}, "caution": "Some of these results are doubtful; see the notes after them.", "structure": {"cell": {"a": 6.408}, "sites": [["Tm", "4a", 0, 0, 0], ["Te", "4b", 0.5, 0.5, 0.5]], "relaxed_in": "PBE+U (U = 5 eV on Tm)", "starting_structure": "a measured one from the Crystallography Open Database"}, "values": {"electronic_permittivity": 8.14, "static_permittivity": 14.7, "refractive_index": 2.853, "birefringence": 0, "lowest_optical_vibration_at_Γ_in_cm⁻¹": 100, "highest_vibration_at_Γ_without_the_longitudinal_shift_in_cm⁻¹": 100, "highest_vibration_at_Γ_with_the_longitudinal_shift_in_cm⁻¹": 135}, "notes_on_the_results": {"notes": ["Our DFT code calculated the response to a field and the vibrations at Γ by perturbation theory in PBE+U, for the relaxed crystal, in its magnetic order. The k-mesh may be coarse for the vibrations. It wasn't refined further, since a small error in their forces would change the static permittivity by under 4%.", "Electronic permittivity ε∞, with the ions held: 8.14. Well below the gap and above the vibrations, the mean gives a refractive index of 2.853. In PBE+U, whose gaps are usually too narrow, the least direct gap is only 1.09 eV, so the index and the figures that follow from it may be too large. In our tests r²SCAN's ε∞ was 7% above measurement in GaAs, but 29% in Cu₂O, whose band edge has d states.", "Born charges in e, as means over directions: Tm +2.54, Te −2.54.", "Static permittivity, with the ions free and the cell held: 14.7. The ions' part comes from the vibration at 100 cm⁻¹, whose kinetic energy is 57% Te and 43% Tm.", "Optical vibrations at Γ, without the longitudinal shift, in cm⁻¹: 100* (×3). Those marked * are infrared-active. With the field that a long polar wave brings, the highest frequency in any direction is 135 cm⁻¹."], "on_the_method": {"caveats": ["In PBE+U, whose gaps are usually too narrow, the least direct gap is only 1.09 eV, so the index and the figures that follow from it may be too large."]}}, "run_times": {"this_calculation": ["Our DFT code, PBE+U DFPT Γ-point phonons, permittivity and Born charges with their ground state (2 atoms, 7×7×7 k-mesh, 8×8×8 k-mesh for the field's response in a reduced basis, spin-polarised): 37 s on 4 vCPUs (AMD EPYC)."]}}